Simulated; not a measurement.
{"material": "amorphous Nb₃₅Ti₃₅Zr₃₀ oxide", "nominal_atomic_percent": {"Nb": 11.02, "O": 68.5, "Ti": 11.02, "Zr": 9.45}, "how_its_cells_were_made": "The learned potential PET-MAD-S 1.6 cooled 6 melts of about 100 atoms (starting temperature 3600 to 4300 K) at 78 to 95 K/ps, with its pressure corrected to DFT's, to 45% of their starting temperature, and then to 300 K in a few ps. VASP, in r²SCAN+rVV10 without spin, then relaxed each glass's atoms and volume at 0 K. Springs kept the hot anions from pairing. So fast a quench leaves more disorder than a real glass has, and the composition may really crystallise or unmix.", "cell": "Number 3 of 6. One cell's values scatter about the glass's.", "atoms_in_the_cell": {"Nb": 12, "O": 70, "Ti": 11, "Zr": 9}, "structure": {"method": "A learned potential's quench, last relaxed in r²SCAN+rVV10 by our DFT code.", "cubic_cell_side_angstrom": 11.045, "positions_angstrom": {"Nb": [[5.57, 8.5, 7.81], [6.65, 0.46, 6.89], [9.71, 7.49, 1.35], [9.0, 1.61, 4.76], [6.94, 1.68, 1.78], [9.29, 4.33, 2.24], [1.0, 8.39, 7.12], [10.02, 7.01, 4.53], [0.18, 1.26, 8.04], [8.37, 3.6, 7.68], [3.72, 3.45, 2.54], [4.22, 4.42, 10.56]], "O": [[7.55, 1.8, 3.71], [5.33, 5.76, 4.65], [5.7, 10.23, 11.03], [3.97, 3.91, 6.78], [6.61, 10.51, 8.61], [5.45, 0.19, 2.65], [2.85, 1.64, 2.42], [5.44, 2.99, 2.36], [3.07, 5.6, 9.81], [9.71, 2.88, 9.01], [4.85, 3.34, 9.26], [9.55, 8.3, 3.02], [2.72, 7.74, 0.21], [0.21, 6.69, 0.41], [3.09, 10.36, 1.34], [3.16, 3.14, 0.49], [0.55, 5.18, 9.26], [5.4, 10.03, 6.39], [1.6, 10.46, 3.49], [7.74, 6.38, 9.34], [10.11, 0.4, 3.82], [10.23, 1.13, 6.6], [9.31, 5.26, 7.72], [7.21, 1.97, 8.2], [1.06, 2.2, 4.5], [8.57, 6.02, 0.87], [4.68, 7.16, 6.93], [9.48, 8.52, 9.2], [1.58, 8.21, 2.42], [3.84, 9.18, 3.51], [1.59, 10.22, 10.54], [10.63, 9.18, 0.59], [2.44, 9.26, 6.05], [2.87, 6.95, 4.2], [2.05, 1.2, 7.31], [0.41, 8.27, 5.06], [3.52, 5.29, 1.84], [8.3, 7.02, 5.23], [8.78, 3.15, 5.97], [1.84, 4.79, 5.74], [10.59, 3.94, 0.74], [0.65, 0.63, 1.41], [6.68, 4.41, 7.47], [10.52, 5.39, 5.21], [5.96, 1.97, 5.97], [3.53, 0.68, 5.01], [5.08, 8.07, 1.11], [9.84, 3.07, 3.44], [6.24, 1.78, 0.0], [7.36, 8.17, 7.38], [5.47, 7.93, 9.62], [3.82, 0.51, 10.17], [0.63, 10.14, 7.87], [4.8, 1.12, 7.93], [10.32, 6.03, 2.75], [10.42, 7.35, 7.01], [3.82, 9.49, 8.47], [1.12, 2.2, 9.93], [5.72, 5.25, 0.24], [8.11, 3.07, 1.38], [8.07, 0.16, 5.75], [3.45, 3.66, 4.3], [7.94, 8.42, 0.77], [10.24, 0.31, 9.44], [7.8, 5.13, 3.22], [7.81, 0.06, 1.63], [1.98, 6.77, 7.13], [0.65, 3.22, 7.32], [1.01, 8.06, 9.13], [6.6, 7.94, 3.18]], "Ti": [[5.43, 3.04, 7.44], [8.75, 7.24, 8.13], [1.46, 6.67, 10.2], [10.83, 9.68, 9.73], [3.75, 11.03, 3.28], [2.11, 8.66, 4.24], [11.0, 3.62, 10.09], [5.66, 0.66, 9.77], [1.21, 9.79, 1.36], [6.9, 6.44, 4.11], [0.67, 0.97, 3.27]], "Zr": [[6.53, 9.52, 1.84], [3.67, 5.78, 5.77], [6.82, 6.88, 10.97], [3.49, 10.87, 6.91], [3.91, 9.34, 10.56], [2.25, 2.83, 5.91], [0.37, 5.25, 7.05], [2.35, 1.21, 0.27], [3.49, 7.29, 2.11]]}}, "density": {"method": "The volume that VASP's r²SCAN+rVV10 gave after the learned potential's quench.", "known_error": "It was 4% from the measured density (root mean square) in 45 oxide glasses and dense films.", "g_per_cm3": 4.42}, "thermal_conductivity": {"method": "Calculated by the harmonic theory of Allen and Feldman, in r²SCAN+rVV10 without spin, by our plane-wave PAW DFT code. That relaxed the cell's atoms again at its volume, to 0.003 eV/Å, and found its force constants by perturbation theory, at 500 eV and Γ. They were interpolated to 4×4×4 wavevectors, with the long-ranged forces of the Born charges. A mode's diffusivity sums its couplings to the others by the heat flux, and we gave that sum's delta function a Gaussian's standard deviation of 1.1 meV, which is four spacings of the lower half of the modes. The modes have Bose–Einstein statistics, and the structure is frozen at every temperature. Anharmonicity, the long free paths of sound waves, any electrons' heat and a film's interfaces are left out.", "known_error": "It usually reads low, and it failed its check on films. For about 55 bulk oxide glasses at room temperature, it gave a median 0.8 of the measured value, and 0.65 to 1.1 for eight in ten. About a quarter of those were measured as diffusivities, which we multiplied by our own heat capacities. For 19 oxide and nitride films the median was 0.8 too, but that range was 0.5 to 1.6, and it predicted the changes between one laboratory's films no better than assuming none. In–Zn and In–Ga–Zn oxides read 0.45 to 0.75, and no oxide of Hf or Zr could be checked. Other temperatures are nearly unchecked, and the cold values can be much lower still, as Si₃N₄'s was at 100 K.", "cautions": ["Some of these results are doubtful; see the notes after them."], "at_300_k_w_per_m_k": 0.921, "along_x_y_and_z_at_300_k_w_per_m_k": [0.864, 0.968, 0.931], "by_temperature_w_per_m_k": {"100 K": 0.467, "150 K": 0.642, "200 K": 0.767, "250 K": 0.856, "300 K": 0.921, "400 K": 1.0, "500 K": 1.05, "600 K": 1.08}, "notes_on_the_results": {"cautions": ["In this cell, some interpolated modes away from Γ are imaginary, and are left out."]}}, "dielectric_response": {"method": "Perturbation theory in r²SCAN+rVV10 by our DFT code, on a shifted 2×2×2 mesh, with the ions' part from the harmonic modes at Γ. One soft mode can dominate that part in a cell.", "known_error": "These weren't themselves checked against measurements. In 356 oxide cells both constants were a median 2% above those of a method in VASP, whose static constant erred by about 25% against measured oxides. That one was 1.6 to 1.8 times too high for five of nine films with much La or Zr, and only 0.4 to 0.6 of the four highest measured constants, those of Nb₂O₅, SrTa₂O₆, LaLuO₃ and a bismuth borate.", "electronic_dielectric_constant": 4.75, "static_dielectric_constant": 23.8, "mean_born_charges_e": {"Nb": 6.11, "O": -2.55, "Ti": 5.0, "Zr": 5.53}}, "run_times": ["r²SCAN+rVV10 relaxation, perturbation theory with a field and Allen–Feldman sums in our DFT code (102 atoms): 714 s on 16 vCPUs (AMD EPYC)."]}